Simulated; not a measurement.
{"formula": "NiRuP", "space_group": "F-43m", "property": "optical response and colour of a metal", "method": {"name": "r²SCAN", "program": "dft", "known_error": "In our tests on 21 metals, its reflectance near 633 nm missed the measured one by 4 percentage points in the median, but by 19 to 28 in copper, TiN and AuAl₂, and in an earlier test by 38 in VN."}, "notes": ["The spectrum is that of independent particles, without local fields or spin–orbit coupling. The free electrons' damping isn't calculated, but taken as 0.1 eV. The transitions between bands are smeared by 0.1 eV, and their lifetimes, which would smooth peaks and dips, are left out.", "A reflectance is a flat surface's at normal incidence, and the colour is that of its mirror reflection in daylight. They and ε are means over polarisations. The film is free-standing and has that mean ε, and the sunlight is AM1.5G. The sphere is far smaller than the wavelength, and a value for a range is a mean over photon energy.", "The lowest plasmon is taken as the first energy at which ε₁ rises through zero with an ε₂ under 2, or under 5 if that zero is sharp. The strongest peak of energy loss can lie far higher. Over 8 eV ε₁ often grazes zero, so the plasmon can be many eV wide, and another zero could have counted. Its energy hasn't been tested against measurement."], "values": {"unscreened_plasma_energy_of_free_electrons_eV": 6.22, "lowest_plasmon_eV": 22.27, "interband_onset_eV": null, "reflectance_percent": {"450 nm": 45, "550 nm": 56, "633 nm": 57, "650 nm": 59}, "permittivity_at_633_nm": {"ε1": -4.9, "ε2": 16}, "interband_ε2": {"0.5 eV": 18, "0.75 eV": 19, "1 eV": 36, "1.25 eV": 31, "1.5 eV": 24, "2 eV": 16, "3 eV": 9.6, "5 eV": 12}, "plasmonic_quality_−ε1/ε2_at_633_nm": 0.31, "colour_CIELAB": {"L*": 79, "a*": -2, "b*": 10, "C*": 10}, "sunlight_absorbed_by_an_opaque_piece_percent": 38, "daylight_through_a_10_nm_film_percent": 29, "absorption_of_a_small_sphere_in_water_um2_per_um3": {"400 to 700 nm": 20, "700 to 1350 nm": 4.9}, "mean_interband_ε2_from_800_to_2500_nm": 26}, "structure": {"cell": {"a": 5.346}, "sites": [["Ni", "4a", 0, 0, 0], ["Ru", "4b", 0.5, 0.5, 0.5], ["P", "4c", 0.25, 0.25, 0.25]], "relaxed_in": "r²SCAN", "starting_structure": "a calculated one from the Alexandria database"}, "ground_state": {"method": "r²SCAN", "program": "dft", "energy_above_hull_meV_per_atom": 0, "magnetic_order": "none"}, "notes_on_the_results": {"notes": ["The mean ε₁ first rises through zero at 2.96 eV, but with an ε₂ of 10 that is too damped to count as a plasmon. The lowest zero that is sharp, or has little loss, is the plasmon at 22.27 eV.", "Up to 8 eV, the mean ε₂ of the transitions between bands has local peaks of 42 at 1.1 eV and 12 at 4.0 eV. It is already over 1 at 0.3 eV, the lowest energy that is looked at, so no onset is given. A clear window, in which it stays under 1 just above the plasmon, is looked for only where the plasmon lies under 5 eV.", "Between 0.5 and 5 eV, a small sphere of it in water absorbs with its most prominent peak at 4.32 eV, where its cross-section for each volume is 38 μm² per μm³ and ε is 1.3 + 9.9i. The sphere's plasmon needs ε₁ near −3.5 and a small ε₂."]}, "run_times": {"this_property": ["r²SCAN single point with independent-particle optics (3 atoms, 12×12×12 k-mesh, 23 empty bands): 47 s on 4 vCPUs (AMD EPYC)."]}}